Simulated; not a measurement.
{"formula": "Cs3RbCu2P2", "space_group": "Pm", "property": "relaxed structure and formation energy", "method": {"name": "r²SCAN+rVV10", "program": "dft"}, "notes": ["The hull is built from a list of measured and predicted phases of these elements, in the same method. Most of those were relaxed by a learned potential and then loosely by DFT, which in a few left the potential's cell as it was.", "In our tests the cohesive energies of 22 transition metals missed by 0.4 eV per atom on average, and a compound carries its elements' errors in proportion.", "A label such as Cs1 counts that element's sites, in the structure's order.", "The formation energy is relative to bcc Cs, bcc Rb, fcc Cu and black P (measured enthalpies usually start from red P or else from white P, which lies higher).", "Our list of phases has no other structure of this formula, so none was compared."], "caution": "Some of these results are doubtful; see the notes after them.", "structure": {"cell": {"a": 6.276, "b": 6.136, "c": 6.919, "beta": 111.01}, "sites": [["Cs", "1a", 0, 0, 0], ["Cs", "1a", 0.3501, 0, 0.6751], ["Cs", "1b", 0.0841, 0.5, 0.3435], ["Rb", "1b", 0.743, 0.5, 0.666], ["Cu", "2c", 0.543, 0.2475, 0.1769], ["P", "1a", 0.7428, 0, 0.403], ["P", "1b", 0.3585, 0.5, 0.9478]], "relaxed_in": "r²SCAN+rVV10", "before_relaxation": {"source": "a calculated one from the Open Quantum Materials Database", "space_group": "Pm", "cell": {"a": 6.575, "b": 6.209, "c": 6.604, "beta": 109.81}, "sites": [["Cs", "1a", 0, 0, 0], ["Cs", "1a", 0.3416, 0, 0.664], ["Cs", "1b", 0.0435, 0.5, 0.3677], ["Rb", "1b", 0.7064, 0.5, 0.7012], ["Cu", "2c", 0.5239, 0.2497, 0.1869], ["P", "1a", 0.738, 0, 0.4023], ["P", "1b", 0.3175, 0.5, 0.9659]]}}, "values": {"formation_energy_eV_per_atom": -0.413, "energy_above_hull_meV_per_atom": 4, "cohesive_energy_eV_per_atom": 2.73, "band_gap_eV": 0.88, "gap_is_direct": false, "least_direct_gap_eV": 1.1, "density_g_per_cm3": 4.49, "volume_Å3_per_atom": 31.09, "magnetic_order": "none", "dimensions_of_bonding": 3, "is_polar": true, "nearest_neighbours_Å": {"Cu–P": 2.22, "Rb–Cu": 3.52, "Cs–Cu": 3.53}, "neighbours": {"Cs1": "4 Cu (2 at 3.53 and 2 at 3.81 Å), 5 Cs (4 at 3.66 to 3.89 and 1 at 4.39 Å), 4 P (1 at 3.69, 1 at 3.86 and 2 at 3.90 Å) and 2 Rb at 3.83 Å [1 more P at 4.49 Å]", "Cs2": "2 Cu at 3.58 Å, 4 P (2 at 3.59 and 2 at 3.60 Å), 5 Cs (4 at 3.66 to 3.89 and 1 at 4.39 Å) and 2 Rb at 3.95 Å [2 more Cu at 4.32 Å]", "Cs3": "4 Cu (2 at 3.53 and 2 at 3.80 Å), 3 Rb (1 at 3.60, 1 at 3.93 and 1 at 4.40 Å), 4 P (1 at 3.72, 2 at 3.85 and 1 at 3.91 Å) and 4 Cs (2 at 3.80 and 2 at 3.84 Å) [1 more P at 4.39 Å]", "Rb": "2 Cu at 3.52 Å, 4 P (2 at 3.57, 1 at 3.61 and 1 at 3.65 Å) and 7 Cs at 3.60 to 4.40 Å", "Cu": "2 P at 2.22 Å (177° apart), 2 Cu at 3.04 and 3.10 Å, 1 Rb at 3.52 Å and 5 Cs at 3.53 to 3.81 Å", "P1 and P2": "2 Cu at 2.22 Å (86 to 88° apart), 2 Rb at 3.57 to 3.65 Å and 6 Cs at 3.59 to 3.91 Å"}, "lowest_mixture_of_other_formulas": [{"formula": "Cs2CuP", "space_group": "Cmcm", "share_of_atoms": 0.5, "formation_energy_eV_per_atom": -0.424, "structure_is_by_analogy": true}, {"formula": "CsRbCuP", "space_group": "P2_1/m", "share_of_atoms": 0.5, "formation_energy_eV_per_atom": -0.412, "structure_is_from": "OQMD"}], "energy_above_that_mixture_meV_per_atom": 4}, "notes_on_the_results": {"notes": ["DFT reaches this structure both by itself and after a learned potential has taken the relaxation's first steps. No distortion of lower symmetry was looked for, except any that an order of spins or orbitals brings, so the crystal may be unstable against one.", "No moments survive from a start with parallel spins.", "The band gap is indirect, from Γ to the zone-boundary point k = (0, 0, 0.5). The least direct gap lies at the zone-boundary point k = (0, 0, 0.5). Here k is in the reciprocal axes of the conventional cell.", "At its size, the gap in r²SCAN+rVV10 is typically 20 to 40% too narrow, by our tests, and can be under half the real one."], "on_the_method": {"known_error": "On compounds with a large volume per atom in our tests, it missed measured formation enthalpies by 0.06 eV per atom and volumes by 1.7% on average. Its competing phases and elements may have used any of our builds. Put on one zero, their energies agreed within 0.13 meV per atom in nine of ten, but about one magnetic run in fifty ended in another state."}}, "run_times": {"relaxation_and_ground_state": ["The learned potential PET-MAD, first guess at the structure, which DFT may not use (8 atoms): 14 s on 4 vCPUs (AMD EPYC).", "r²SCAN+rVV10 single point, 3 runs (8 atoms): from 25 s (150 k-points) to 31 s (36 k-points, spin-polarised) on 4 vCPUs (Intel Xeon), summing to 85 s.", "r²SCAN+rVV10 relaxation, 3 runs (8 atoms): from 17 s (36 k-points, 2 steps) to 37 s (36 k-points, 7 steps) on 4 vCPUs (Intel Xeon), summing to 81 s.", "r²SCAN+rVV10 single point with band energies (8 atoms, 96 k-points, bands at 180 k-points): 17 s on 16 vCPUs (Intel Xeon).", "r²SCAN+rVV10 single point with band energies (8 atoms, 96 k-points, bands at 35 k-points): 30 s on 4 vCPUs (Intel Xeon).", "Together these used 19 vCPU-minutes."]}}